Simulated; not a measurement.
{"material": "amorphous Al₈₇La₁₃ oxide", "nominal_atomic_percent": {"Al": 34.8, "La": 5.2, "O": 60.0}, "how_its_cells_were_made": "The learned potential PET-MAD-S 1.6 cooled 6 melts of about 100 atoms (starting temperature 3200 to 3600 K) at 70 to 78 K/ps, with its pressure corrected to DFT's, to 45% of their starting temperature, and then to 300 K in a few ps. VASP, in r²SCAN+rVV10 without spin, then relaxed each glass's atoms and volume at 0 K. Springs kept the hot anions from pairing. So fast a quench leaves more disorder than a real glass has, and the composition may really crystallise or unmix.", "cell": "Number 5 of 6. One cell's values scatter about the glass's.", "atoms_in_the_cell": {"Al": 35, "La": 5, "O": 60}, "structure": {"method": "A learned potential's quench, last relaxed in r²SCAN+rVV10 by our DFT code.", "cubic_cell_side_angstrom": 10.539, "positions_angstrom": {"Al": [[3.29, 7.42, 2.71], [7.69, 8.78, 0.53], [7.17, 0.01, 5.65], [7.71, 1.9, 7.67], [1.93, 10.05, 4.39], [4.14, 4.11, 6.65], [2.27, 1.83, 8.12], [3.18, 5.11, 9.35], [2.89, 1.39, 0.85], [7.25, 7.74, 6.43], [3.07, 2.43, 3.83], [9.49, 6.04, 4.86], [8.11, 4.96, 7.05], [1.0, 4.68, 7.2], [3.11, 8.29, 9.54], [4.14, 0.88, 5.76], [6.58, 8.63, 3.39], [6.76, 3.18, 1.45], [9.52, 8.8, 3.07], [8.68, 1.28, 2.61], [1.74, 9.05, 1.38], [9.74, 8.48, 6.19], [5.05, 9.46, 0.6], [6.16, 4.08, 9.04], [10.37, 7.89, 9.5], [5.11, 0.13, 8.19], [2.13, 5.53, 4.84], [5.99, 6.78, 9.27], [7.54, 1.19, 10.18], [1.53, 9.52, 7.08], [2.16, 4.34, 1.94], [4.79, 5.28, 1.22], [9.59, 4.07, 2.54], [5.51, 0.52, 2.73], [0.23, 6.44, 1.7]], "La": [[10.44, 1.8, 5.54], [6.16, 5.17, 4.1], [4.12, 7.49, 6.46], [0.08, 0.42, 9.99], [9.66, 4.25, 9.88]], "O": [[2.62, 8.44, 7.85], [5.57, 10.46, 6.41], [5.29, 9.23, 2.4], [3.12, 6.9, 4.45], [1.35, 8.63, 10.11], [10.13, 6.46, 10.53], [4.81, 6.51, 2.45], [2.19, 1.97, 9.85], [4.47, 0.65, 1.14], [6.11, 7.73, 7.72], [6.8, 10.27, 4.0], [6.9, 1.74, 2.48], [6.24, 7.94, 0.02], [6.65, 0.81, 8.6], [0.03, 8.4, 7.76], [3.98, 2.76, 5.52], [0.51, 5.52, 5.56], [2.37, 8.98, 3.09], [4.41, 9.61, 9.41], [4.32, 1.03, 3.93], [0.53, 9.63, 5.56], [2.38, 4.16, 3.79], [9.74, 4.37, 7.56], [7.33, 5.56, 8.62], [3.01, 9.95, 5.79], [3.4, 8.35, 0.87], [7.96, 8.33, 2.28], [4.0, 6.72, 9.11], [2.79, 2.64, 2.05], [0.17, 8.24, 1.92], [3.24, 4.78, 0.55], [5.32, 5.29, 6.11], [8.14, 9.26, 6.34], [8.7, 6.76, 6.57], [8.2, 4.82, 5.2], [1.11, 0.51, 7.8], [8.2, 4.16, 1.52], [1.93, 6.25, 2.19], [9.1, 8.98, 10.07], [9.51, 10.49, 3.38], [0.44, 4.25, 1.42], [9.51, 2.62, 3.47], [1.6, 0.23, 1.19], [9.59, 7.81, 4.53], [2.74, 5.21, 6.51], [8.92, 1.82, 8.93], [1.75, 1.27, 4.31], [3.83, 1.22, 7.6], [7.0, 3.46, 7.52], [6.43, 7.59, 4.82], [6.82, 10.32, 0.5], [4.37, 4.03, 8.43], [6.67, 2.8, 10.27], [5.75, 5.29, 10.33], [1.49, 5.05, 8.87], [1.46, 2.96, 7.02], [9.78, 5.73, 3.09], [8.94, 1.36, 0.86], [5.42, 3.97, 2.2], [8.13, 1.39, 6.08]]}}, "density": {"method": "The volume that VASP's r²SCAN+rVV10 gave after the learned potential's quench.", "known_error": "It was 4% from the measured density (root mean square) in 45 oxide glasses and dense films.", "g_per_cm3": 3.69}, "thermal_conductivity": {"method": "Calculated by the harmonic theory of Allen and Feldman, in r²SCAN+rVV10 without spin, by our plane-wave PAW DFT code. That relaxed the cell's atoms again at its volume, to 0.003 eV/Å, and found its force constants by perturbation theory, at 500 eV and Γ. They were interpolated to 4×4×4 wavevectors, with the long-ranged forces of the Born charges. A mode's diffusivity sums its couplings to the others by the heat flux, and we gave that sum's delta function a Gaussian's standard deviation of 1.4 meV, which is four spacings of the lower half of the modes. The modes have Bose–Einstein statistics, and the structure is frozen at every temperature. Anharmonicity, the long free paths of sound waves, any electrons' heat and a film's interfaces are left out.", "known_error": "It usually reads low, and it failed its check on films. For about 55 bulk oxide glasses at room temperature, it gave a median 0.8 of the measured value, and 0.65 to 1.1 for eight in ten. About a quarter of those were measured as diffusivities, which we multiplied by our own heat capacities. For 19 oxide and nitride films the median was 0.8 too, but that range was 0.5 to 1.6, and it predicted the changes between one laboratory's films no better than assuming none. In–Zn and In–Ga–Zn oxides read 0.45 to 0.75, and no oxide of Hf or Zr could be checked. Other temperatures are nearly unchecked, and the cold values can be much lower still, as Si₃N₄'s was at 100 K.", "at_300_k_w_per_m_k": 1.21, "along_x_y_and_z_at_300_k_w_per_m_k": [1.12, 1.12, 1.39], "by_temperature_w_per_m_k": {"100 K": 0.453, "150 K": 0.726, "200 K": 0.938, "250 K": 1.1, "300 K": 1.21, "400 K": 1.36, "500 K": 1.45, "600 K": 1.5}}, "dielectric_response": {"method": "Perturbation theory in r²SCAN+rVV10 by our DFT code, on a shifted 2×2×2 mesh, with the ions' part from the harmonic modes at Γ. One soft mode can dominate that part in a cell.", "known_error": "These weren't themselves checked against measurements. In 356 oxide cells both constants were a median 2% above those of a method in VASP, whose static constant erred by about 25% against measured oxides. That one was 1.6 to 1.8 times too high for five of nine films with much La or Zr, and only 0.4 to 0.6 of the four highest measured constants, those of Nb₂O₅, SrTa₂O₆, LaLuO₃ and a bismuth borate.", "electronic_dielectric_constant": 2.99, "static_dielectric_constant": 9.97, "mean_born_charges_e": {"Al": 2.74, "La": 3.9, "O": -1.92}}, "run_times": ["r²SCAN+rVV10 relaxation, perturbation theory with a field and Allen–Feldman sums in our DFT code (100 atoms): 388 s on 16 vCPUs (AMD EPYC)."]}